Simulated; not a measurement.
{"formula": "KTlVCl4", "space_group": "I4mm", "property": "relaxed structure and formation energy", "method": {"name": "r²SCAN+U+rVV10 (U = 1 eV on V)", "program": "our DFT code", "known_error": "On oxides and halides with a U in our tests, it missed measured formation enthalpies by 0.03 eV per atom and volumes by 2% on average. Its competing phases and elements may have used any of our builds. Put on one zero, their energies agreed within 0.13 meV per atom in nine of ten, but about one magnetic run in fifty ended in another state."}, "notes": ["A learned potential took the relaxation's first steps, and DFT finished it. No distortion of lower symmetry was looked for, except any that an order of spins or orbitals brings, so the crystal may be unstable against one.", "The values with spin–orbit coupling rest on a further run, with no atom moved and the spins started along c. All the others leave it out. In our tests on six compounds, our DFT code and VASP differed by 0.01 eV per atom on average in the coupling's effect on the formation energy.", "The hull is built from a list of measured and predicted phases of these elements, in the same method. Most of those were relaxed by a learned potential and then loosely by DFT, which in a few left the potential's cell as it was.", "The energies of the metals with a U, and of O₂, F₂ and Cl₂, each have a shift that is fitted to measured formation enthalpies.", "A label such as Cl1 counts that element's sites, in the structure's order.", "The formation energy is relative to bcc K, hcp Tl, V's fitted energy and Cl₂'s fitted energy.", "Our list of phases has no other structure of this formula, so none was compared.", "Its gap is called direct or indirect in the zone of the magnetic cell, which is twice as large as the crystal's primitive cell and folds its bands.", "In our tests on five chlorides and bromides, the gap in r²SCAN with a U was up to 1.5 eV too narrow.", "With spin–orbit coupling a gap in r²SCAN+U+rVV10 is usually too narrow, so it needn't be nearer the real one than the gap without.", "r²SCAN+U+rVV10 can choose the wrong magnetic order, or give one to a crystal that really has none."], "values": {"formation_energy_eV_per_atom": -1.659, "energy_above_hull_meV_per_atom": 27, "band_gap_eV": 2.89, "gap_is_direct": false, "least_direct_gap_eV": 2.97, "density_g_per_cm3": 3.87, "volume_Å3_per_atom": 26.77, "magnetic_order": "antiferromagnetic", "kind_of_order_is_decided_in_this_method": true, "net_moment_μB_per_formula_unit": 0.0, "formation_energy_with_spin_orbit_eV_per_atom": -1.632, "band_gap_with_spin_orbit_eV": 2.64, "dimensions_of_bonding": 3, "is_polar": true, "nearest_neighbours_Å": {"V–Cl": 2.45, "Tl–Cl": 3.08, "K–Cl": 3.09}, "neighbours": {"K": "9 Cl (1 at 3.09, 4 at 3.28 and 4 at 3.47 Å)", "Tl": "9 Cl (1 at 3.08, 4 at 3.33 and 4 at 3.47 Å)", "V": "6 Cl (4 at 2.45 and 2 at 2.50 Å) [VCl₆ octahedron]", "Cl1": "1 V at 2.50 Å, 1 Tl at 3.08 Å (V–Cl–Tl 180°) and 4 K at 3.47 Å", "Cl2": "1 V at 2.50 Å, 1 K at 3.09 Å and 4 Tl at 3.47 Å", "Cl3": "2 V at 2.45 Å (178° apart), 2 K at 3.28 Å and 2 Tl at 3.33 Å"}, "lowest_mixture_of_other_formulas": [{"formula": "KVCl3", "space_group": "Pnma", "share_of_atoms": 0.714, "formation_energy_eV_per_atom": -1.897, "structure_is_by_analogy": true}, {"formula": "TlCl", "space_group": "Pm-3m", "share_of_atoms": 0.286, "formation_energy_eV_per_atom": -1.158, "structure_is_from": "the Materials Project"}], "energy_above_that_mixture_meV_per_atom": 27}, "structure": {"cell": {"a": 4.897, "c": 15.624}, "sites": [["K", "2a", 0, 0, 0], ["Tl", "2a", 0, 0, 0.2847], ["V", "2a", 0, 0, 0.6424], ["Cl", "2a", 0, 0, 0.4821], ["Cl", "2a", 0, 0, 0.8024], ["Cl", "4b", 0, 0.5, 0.14]], "relaxed_in": "r²SCAN+U+rVV10 (U = 1 eV on V)", "before_relaxation": {"source": "a calculated one from the Alexandria database", "space_group": "I4mm", "cell": {"a": 4.962, "c": 15.864}, "sites": [["K", "2a", 0, 0, 0], ["Tl", "2a", 0, 0, 0.2858], ["V", "2a", 0, 0, 0.6438], ["Cl", "2a", 0, 0, 0.4862], ["Cl", "2a", 0, 0, 0.8003], ["Cl", "4b", 0, 0.5, 0.1406]]}}, "notes_on_the_results": {"notes": ["Through its 9 Cl, Tl shares faces with 4 Tl and 4 V, and corners with 4 Tl and 1 V. Through its 6 Cl, V shares faces with 4 Tl, and corners with 1 Tl and 4 V (V–Cl–V 178°). That count leaves out K.", "Occupations of the d shells' natural orbitals, out of 1 for each spin, with U = 1 eV on V: V, majority 0.99 × 3, 0.16, 0.15 and minority 0.13, 0.12, 0.04 × 3."]}, "run_times": {"relaxation_and_ground_state": ["The learned potential PET-OMat, first guess at the structure, which DFT may not use (7 atoms): 7 s on 4 vCPUs (Intel Xeon).", "Our DFT code, r²SCAN+U+rVV10 single point, 6 runs (spin-polarised): from 12 s (7 atoms, 4×4×4 k-mesh, light settings) to 23 s (14 atoms, 32 k-points, light settings) on 4 vCPUs (Intel Xeon), summing to 98 s.", "Our DFT code, r²SCAN+U+rVV10 relaxation (7 atoms, 75 k-points, spin-polarised, 6 steps): 33 s on 4 vCPUs (Intel Xeon).", "Our DFT code, r²SCAN+U+rVV10 relaxation, 3 runs (spin-polarised): from 8 s (7 atoms, 243 k-points, 2 steps) to 18 s (14 atoms, 120 k-points, 2 steps) on 16 vCPUs, summing to 37 s.", "Our DFT code, r²SCAN+U+rVV10 single point (7 atoms, 32 k-points, light settings): 23 s on 4 vCPUs (Intel Xeon).", "Our DFT code, r²SCAN+U+rVV10 single point with band energies, 2 runs (14 atoms, 120 k-points, spin-polarised): 26 s (bands at 17 k-points) and 37 s (bands at 52 k-points) on 16 vCPUs (Intel Xeon).", "Our DFT code, r²SCAN+U+rVV10 single point with band energies (14 atoms, 16 k-points, bands at 10 k-points, spin-polarised): 29 s on 4 vCPUs (Intel Xeon).", "Our DFT code, r²SCAN+U+rVV10+SOC single point with band energies, 2 runs (14 atoms, 16 k-points): 22 s (bands at 10 k-points) and 29 s (with a search for the band edges over many further k-points) on 16 vCPUs (Intel Xeon).", "Together these used 53 vCPU-minutes."]}}